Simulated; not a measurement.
{"formula": "Ca5Sn2As6", "space_group": "Pbam", "property": "point defect", "of": {"defect": "interstitial Sn"}, "method": {"name": "r²SCAN+rVV10 supercell at one k-point, searched from several starting structures in PBEsol, corrected for its size, and set against HSE06's band edges", "program": "VASP 6.6.1, with our DFT code for the band edges and the permittivity, and pydefect 0.10.1 for the correction"}, "notes": ["Charges from +4 to −2 were calculated, in a supercell of 78 atoms whose images lie 11.8 Å apart. There, at one mean-value k-point, away from Γ, VASP relaxed 29 defect structures with PBEsol, and then, with r²SCAN+rVV10, the best at each charge that the defect held. A relaxation stops, often at its first step in the second functional, once it is predicted to gain under 4 meV more in the first or 8 meV in the second, and that gain is counted. One that runs out of steps may have up to 50 meV left. The size correction (after Kumagai and Oba) uses a static permittivity of 18 to 21 by axis."], "caution": "Some of these results are doubtful; see the notes after them.", "values": {"host_band_gap_eV": 0.8, "stable_charges": [2, 0, -1, -2], "transition_levels": [{"charges": "+2/0", "above_valence_band_eV": 0.26, "below_conduction_band_eV": 0.54}, {"charges": "0/-1", "above_valence_band_eV": 0.29, "below_conduction_band_eV": 0.51}, {"charges": "-1/-2", "above_valence_band_eV": 0.61, "below_conduction_band_eV": 0.19}], "formation_energy_with_fermi_level_at_valence_band_top_eV": {"+4": 2.95, "+3": 2.67, "+2": 2.17, "+1": 2.57, "0": 2.69, "-1": 2.98, "-2": 3.59}, "formation_energy_with_fermi_level_in_mid_gap_eV": 2.58, "growth_for_these_energies": {"favours_the_defect": "most", "chemical_potentials_from_elements_at_0_K_eV": {"Sn": 0.0}, "in_equilibrium_with": ["elemental Sn"]}, "opposite_growth": {"chemical_potentials_from_elements_at_0_K_eV": {"Sn": -0.35}, "in_equilibrium_with": ["solid CaAs from the Materials Project", "solid Ca₂As₃ from the Materials Project"], "adds_to_formation_energy_eV": 0.35}, "unpaired_electrons": {"+2": 0, "0": 0, "-1": 1, "-2": 0}, "capture_of_a_carrier": {"charge_before": 1, "captures": "hole", "zero_phonon_line_eV": 0.4, "relaxation_energy_eV": 0.62, "mean_phonon_energy_meV": null, "huang_rhys_factor": null, "classical_barrier_to_nonradiative_capture_eV": null, "emission_peak_if_radiative_eV": null, "emission_width_at_300_K_eV": null}}, "structure": {"cell": {"a": 11.806, "b": 13.577, "c": 4.124}, "sites": [["Ca", "2a", 0, 0, 0], ["Ca", "4g", 0.1234, 0.2396, 0], ["Ca", "4g", 0.128, 0.5656, 0], ["Sn", "4h", 0.2141, 0.8927, 0.5], ["As", "4g", 0.1259, 0.7982, 0], ["As", "4h", 0.0674, 0.3877, 0.5], ["As", "4h", 0.1693, 0.0808, 0.5]], "relaxed_in": "r²SCAN+rVV10", "starting_structure": "a calculated one from the Materials Project"}, "ground_state": {"method": "r²SCAN+rVV10", "program": "our DFT code", "energy_above_hull_meV_per_atom": 0, "magnetic_order": "none"}, "notes_on_the_results": {"notes": ["Aligned by the mean electrostatic potential, HSE06's valence-band top lies 0.14 eV below r²SCAN+rVV10's, and its conduction-band bottom 0.13 eV above r²SCAN+rVV10's, whose gap is 0.53 eV with the supercell's settings. These values leave out spin–orbit coupling, which hardly changes the ground state's gap. Unless it is said below, a deep level stays put while those edges move, so its depth changes by that edge's shift.", "The level (+2/0) takes more than one electron at once (negative U), and there the charge +1 lies 0.14 eV higher.", "At a charge of +2, it has 4 As at 2.71 to 2.91 Å, 2 Ca at 3.04 Å and 1 Sn at 3.22 Å. At a charge of 0, it has 3 As at 2.68 to 3.17 Å, 1 Sn at 2.81 Å and 2 Ca at 3.07 to 3.19 Å, and one As atom has moved 2.1 Å off its site. At a charge of −1, with one unpaired electron and 52% of the atoms' spin on two As and two Sn, it has 1 As at 2.79 Å, 2 Sn at 2.81 to 2.88 Å and 4 Ca at 3.02 to 3.24 Å, and one As atom has moved 2.7 Å away from it. At a charge of −2, it has 2 Sn at 2.80 to 2.87 Å, 1 As at 2.85 Å and 4 Ca at 3.04 to 3.19 Å, and one As atom has moved 2.8 Å away from it.", "At a charge of +4 it or the atoms near it can rearrange, but the best such structure that was found misses being stable by 0.78 eV where it comes nearest: it has 4 As at 2.64 to 2.66 Å, 1 Sn at 3.09 Å and 2 Ca at 3.10 Å, and one As atom has moved 0.9 Å away from it.", "At a charge of +1 the defect can capture a hole from the valence-band top, which frees 0.40 eV. The atoms then rearrange, by 25.1 amu^½ Å in mass-weighted distance, and give 0.62 eV to phonons, which is more than that, so it gives off no light. Of that relaxation, 0.06 eV is the correction for the cell's size, mostly for the ions' polarisation beyond it. The motion and its forces are only those within the cell. An atom moves by 1.5 Å or more, so that distance is too long if a like site lies nearer. By the forces that set off that motion, the phonons' mean energy is 6 meV, and so the Huang–Rhys factor is 104. The two states' parabolas cross 0.02 eV up, which is the classical barrier to capture without light. Any error in HSE06's gap passes into these energies. This capture is at the level (+2/+1), 0.40 eV above the valence-band top and 0.40 eV below the conduction-band bottom. That isn't among the levels above, since the state at a charge of +1 misses being stable by 0.14 eV where it comes nearest. In that state, with one unpaired electron and 32% of the atoms' spin on one Sn, it has 3 As at 2.70 to 3.22 Å, 1 Sn at 2.85 Å and 2 Ca at 3.14 Å, and one As atom has moved 2.1 Å away from it. One pair of parabolas doesn't describe so long a move, so the phonons' energy, the Huang–Rhys factor and the barrier can't be trusted. In our tests in GaN, this method's emission peaks were 0.15 to 0.9 eV too low.", "That near the valence-band top, and at so high a charge, (+2/0) may not lie in the gap at all, given the error of the correction for the cell's size. That near the conduction-band bottom, and at so high a charge, (−1/−2) may not lie in the gap at all, given the error of the correction for the cell's size.", "At a charge of +3, where it isn't stable, the last carriers may be the band's own, which only so small a cell holds near the defect. The size correction reaches 1.8 eV, so the energy at a charge of +4 is less sure. Each charge's spin was chosen at a k-point that splits degenerate levels, and in PBEsol unless another came close there, so a higher one may be the true one. Only its likeliest places were calculated, so a lower one may have been missed. At a charge of −1 and −2 it has pushed one As so far that it may have taken that atom's site, and left that atom as the interstitial. The two may then cost less apart. Only the nearest neighbours are listed, so longer bonds may be left out.", "The remaining notes are on the crystal's structure and ground state.", "At its size, the gap in r²SCAN+rVV10 is typically 20 to 40% too narrow, by our tests, and can be under half the real one."], "on_the_method": {"known_error": "This sort of defect wasn't checked systematically, but donors' levels deeper than 0.1 eV were 0.4 eV from measured ones on average, and anion vacancies' 0.6 eV; formation energies were 0.5 eV off for Schottky and Frenkel pairs, nearly all in halides, and a like calculation of neutral oxygen vacancies was 0.8 eV off."}}, "run_times": {"this_property": ["Our DFT code, r²SCAN single point (26 atoms, 20 k-points): 49 s on 4 vCPUs (AMD EPYC).", "Our DFT code, r²SCAN single point (26 atoms, 72 k-points): 22 s on 16 vCPUs (AMD EPYC).", "Our DFT code, r²SCAN single point with band energies, 2 runs (26 atoms, 40 k-points): 20 s (bands at 21 k-points) and 45 s (bands at 75 k-points) on 16 vCPUs (AMD EPYC).", "Our DFT code, HSE06 single point with band energies (26 atoms, 24 k-points, bands at 7 k-points): 7.2 min on 32 vCPUs (AMD EPYC).", "Our DFT code, r²SCAN single point with band energies (26 atoms, 32 k-points, bands at 4 k-points): 47 s on 4 vCPUs (AMD EPYC).", "Our DFT code, r²SCAN DFPT Γ-point phonons, permittivity and Born charges with their ground state (26 atoms, 72 k-points, further k-points of its own for the field's response): 9.7 min on 16 vCPUs (AMD EPYC).", "pydefect, finite-size charge corrections, 31 runs: 2 to 3 s each on 4 vCPUs (AMD EPYC), summing to 79 s.", "Its runs, timed or not, include those on the perfect crystal, and any on an element, but not those behind its hull of competing phases."]}}